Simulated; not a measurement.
{"film": "amorphous InGaZnO₄ of low density (4.75 g/cm³)", "defect": "one added H", "method": "Plane-wave PAW DFT in VASP 6.6.1, with the potentials In_d, Ga_d_GW, Zn, O and H, at 450 eV, in a periodic amorphous cell of about 72 metal atoms, made self-consistent at the one k-point (¼, ¼, ¼). Each run begins with a rough one in PBEsol, which in a charged cell gives a BRMIX warning, as it starts from neutral atoms. Every run is a single point at a structure that r²SCAN relaxed in our DFT code, in a cell that a learned potential had quenched. A defect's structure is a minimum from a search about one site. It needn't be the lowest there, nor its charge the stable one. The cell has one defect for about 100 O, and a uniform background cancels any charge. Its O are matched to the perfect film's by the least movement, which also names any vacant site, and a distance from the defect is from the nearest of that site and its H. r²SCAN and LAK are meta-GGAs, and HSE06 is a screened hybrid. A quadrupole coupling, as NMR sees it, is C_Q = eQV_zz/h, where V_zz is the largest principal value in size of the electric field gradient at the nucleus, with the atoms at rest and no spin. η is that tensor's asymmetry, from 0 to 1, and near 1 the sign of C_Q means little. Q is 2.85783 for ²H, −25.58 for ¹⁷O, 772 for ¹¹⁵In, 107 for ⁷¹Ga and 122 for ⁶⁷Zn, in mb (Pyykkö, Mol. Phys. 116, 1328, 2018), the last good to 8%. The cores are frozen, so their polarisation is left out. The atoms described are any H, any hydroxyl's O, the nearest metal to any H on metal and, where electrons are trapped, the nearby metal or pair of metals whose spheres gain most s electrons in r²SCAN. Beside an H, those must also match the metals that hold the electrons in our DFT code. If that leaves no O or no metal, the most changed one is added, which is that within 4 Å whose 1s level the defect moves most, up or down. In, Ga and Zn count as bonded to O within 2.65, 2.35 and 2.5 Å, and to H within 2.45, 2.2 and 2.25, and H to O within 1.3.", "film's_making": "The film is modelled by 8 cubic, periodic and stoichiometric cells of 168 atoms, with no surface and no hydrogen of their own. A learned potential cooled each from a melt, at 10 K/ps from 1,900 to 700 K, in a swollen box that it then released, which left it less dense, with wider voids. r²SCAN relaxed the cells to zero pressure, though a cube keeps a shear stress of about 1 GPa, and aged them: it put a vacancy (neutral, and +2) or a proton at each O, or a hydride beside each metal atom, relaxed, undid that and relaxed again, and kept any form that was over 0.04 eV lower with no O–O or metal–metal bond. A wider search can still find lower ones. A sputtered or ALD film isn't made so, and its structure may differ.", "known_errors": "Against PySCF's r²SCAN with all electrons in 11 small molecules, the gradients at In, Ga and Zn were on average 10 to 12% too small with the usual potentials, and 2 to 4% with semicore ones, which free the next s and p shells. With either they were about 4% too small at O, and 3% too large at H. In four cells of amorphous InGaZnO₄, semicore potentials raised In's by 10%, Ga's by 9% and Zn's by 4%. No value here is corrected for that. In five defects' cells with the usual potentials, a cutoff of 600 eV or four k-points moved an element's in r²SCAN by under 1% on average. No larger cell was tried, and no second code has repeated a film.", "lab_check": "Against seven measured couplings of Zn, Ga and O in crystalline oxides and hydroxides, r²SCAN's median miss was 20%, which misses our bar of 15%, LAK's 20% and HSE06's 18%. r²SCAN's were 20 to 26% too small at three Ga, 43% at the one Zn, and up to 17% too large at three O. With semicore potentials, which we tried afterwards, its median miss was 18%. We found none at In or H, or in a film.", "series": "Quadrupole couplings: added H atoms in amorphous InGaZnO₄ of low density (4.75 g/cm³)", "cell": {"name": "cell 6, site 164", "atoms_with_no_defect": "In24 Ga24 Zn24 O96", "side_Å": 13.84, "film's_density_g/cm³": 4.75}, "charge": "−1", "hydrogen_is": "a hydroxyl", "atoms_within_4_Å_of_the_defect_or_described_below,_by_their_numbers_in_this_cell,_xyz_in_Å": "H 168: 0.00 0.00 0.00; O 164: 0.19 0.69 0.66; O 112: -0.05 -2.17 0.04; O 161: -0.62 -0.29 -2.11; In 16: -1.76 1.58 1.38; In 17: 0.64 0.00 2.75; Ga 39: 1.80 -2.12 0.54; In 20: 1.32 2.50 -0.02; Ga 46: -0.64 -2.16 -1.76; Zn 56: 0.95 0.53 -2.74; O 103: -3.12 0.63 0.21; O 138: 0.55 2.39 -2.04; O 157: -1.03 -1.27 2.81; O 118: 3.04 -1.27 -0.56; O 144: -0.72 3.25 0.38; O 114: 1.97 -1.60 2.28; O 122: 2.98 1.65 -1.02; O 155: 2.81 1.03 1.99; O 125: -0.71 1.66 3.15; In 13: -1.32 -3.02 1.60; Ga 42: -2.09 0.61 -3.02; O 116: -2.43 -2.48 -1.82; Ga 33: -2.49 -4.64 3.48", "about_this_form": ["In r²SCAN this form's highest filled level lies over the conduction edge or within 0.3 eV of it, so in a larger cell the band may take its electrons.", "Its H is bonded as at charge +1, and metals nearby trap the two further electrons. Except in Ga-rich films with no In, such forms nearly always lie over their site's form at +1 in HSE06, even with the Fermi level at the conduction edge.", "The film doesn't go back once this defect is undone, so its changes include a lasting rearrangement."], "nuclei": [{"nucleus": "²H of atom 168", "is": "a hydroxyl's H", "neighbours_(and_how_many_O_each_metal_has)": "nearest O at 0.976 and 2.17 Å; its O has In at 2.24 Å (6 O), In at 2.25 Å (6 O), In at 2.26 Å (5 O)", "C_Q_MHz": {"r²SCAN": 0.266, "LAK": 0.266, "HSE06": 0.268}, "η": {"r²SCAN": 0.04, "LAK": 0.04, "HSE06": 0.04}}, {"nucleus": "¹⁷O of atom 164", "is": "a hydroxyl's O", "neighbours_(and_how_many_O_each_metal_has)": "In at 2.24 Å (6 O), In at 2.25 Å (6 O), In at 2.26 Å (5 O); H at 0.976 Å", "from_the_defect_Å": 0.98, "in_the_perfect_film": "In at 2.08 Å (5 O), In at 2.09 Å (6 O), In at 2.12 Å (5 O)", "moved_from_there_Å": 0.16, "in_the_perfect_film_in_r²SCAN": {"C_Q_MHz": 3.43, "η": 0.74}, "C_Q_MHz": {"r²SCAN": -5.59, "LAK": -5.84, "HSE06": -5.62}, "η": {"r²SCAN": 0.42, "LAK": 0.38, "HSE06": 0.43}}, {"nucleus": "¹¹⁵In of atom 13", "is": "a metal with a share of the trapped electrons", "neighbours": "O at 2.14, 2.19, 2.19 and 2.36 Å; nearest metal Ga at 2.74 Å", "from_the_defect_Å": 3.66, "in_the_perfect_film": "O at 2.03, 2.05, 2.06 and 2.08 Å; nearest metal Ga at 3.29 Å", "moved_from_there_Å": 0.41, "s_electrons_gained_in_r²SCAN": 0.1, "in_the_perfect_film_in_r²SCAN": {"C_Q_MHz": -100, "η": 0.94}, "C_Q_MHz": {"r²SCAN": -187, "LAK": -197, "HSE06": -211}, "η": {"r²SCAN": 0.52, "LAK": 0.49, "HSE06": 0.49}}, {"nucleus": "⁷¹Ga of atom 33", "is": "a metal with a share of the trapped electrons", "neighbours": "O at 1.83, 1.88 and 1.88 Å; nearest metal In at 2.74 Å", "from_the_defect_Å": 6.31, "in_the_perfect_film": "O at 1.78, 1.83, 1.83 and 1.96 Å; nearest metal Ga at 2.73 Å", "moved_from_there_Å": 0.28, "s_electrons_gained_in_r²SCAN": 0.07, "in_the_perfect_film_in_r²SCAN": {"C_Q_MHz": -27.8, "η": 0.86}, "C_Q_MHz": {"r²SCAN": -20.9, "LAK": -20.0, "HSE06": -21.2}, "η": {"r²SCAN": 0.62, "LAK": 0.72, "HSE06": 0.65}}], "other_atoms_within_4_Å": {"columns": "the atom (and its neighbours), its distance from the defect in Å, C_Q in MHz in the perfect film in r²SCAN, the same here in r²SCAN, LAK and HSE06, and η here in r²SCAN", "rows": ["O 112 (InGa2) 2.17 6.75 5.57 5.24 5.74 0.24", "O 161 (Ga2Zn) 2.22 5.96 5.07 4.73 5.20 0.34", "In 16 (5 O) 2.74 -257 -385 -382 -414 0.52", "In 17 (6 O) 2.82 -212 192 190 203 0.68", "Ga 39 (4 O) 2.83 17.9 16.9 16.7 17.3 0.97", "In 20 (6 O, was 5 O) 2.83 141 273 271 286 0.25", "Ga 46 (4 O) 2.85 9.6 -10.4 -10.4 -10.9 0.78", "Zn 56 (3 O) 2.95 50.7 48.8 49.4 49.7 0.77", "O 103 (In3) 3.19 5.31 5.40 4.89 5.76 0.69", "O 138 (In3Zn) 3.19 2.74 2.68 2.57 2.73 0.39", "O 157 (In3) 3.25 5.92 5.02 4.58 5.29 0.17", "O 118 (InGaZn) 3.34 3.83 3.03 2.78 3.16 0.80", "O 144 (In3Zn) 3.35 1.86 1.64 1.62 -1.73 0.97", "O 114 (In2Ga) 3.41 -4.36 4.13 3.86 4.29 0.97", "O 122 (In2Zn2) 3.56 -2.79 -3.06 -2.92 -3.16 0.50", "O 155 (In3Ga) 3.59 1.33 0.82 0.76 -0.83 0.93", "O 125 (In2Zn) 3.63 4.11 5.28 4.83 5.60 0.41", "Ga 42 (4 O) 3.72 14.7 15.8 15.8 16.3 0.89", "O 116 (InGa2) 3.92 4.65 5.07 4.65 5.30 0.82"]}, "run_times": ["r²SCAN ground state, with core levels and field gradients, in VASP, 2 runs (168 to 169 atoms): 1,139 to 1,453 s each on 16 vCPUs (Intel Xeon).", "LAK ground state, with core levels and field gradients, in VASP (169 atoms): 787 s on 16 vCPUs (Intel Xeon).", "HSE06 ground state, with core levels and field gradients, in VASP (169 atoms): 3,642 s on 16 vCPUs (AMD EPYC)."]}